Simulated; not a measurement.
{"material": "amorphous Hf₇₄Si₂₆ oxide", "family": "optical oxide films and glasses", "design": {"base": "Hf", "second": "Si", "second_percent": 26, "third": null, "third_percent": 0, "fourth": null, "fourth_percent": 0}, "nominal_atomic_percent": {"Hf": 24.67, "O": 66.67, "Si": 8.67}, "method": "One cell of this glass, which learned potentials quenched from the melt and DFT then relaxed. One cell's values scatter about the glass's. Springs kept the hot anions from pairing. So fast a quench leaves more disorder than a real glass has, and the composition may really crystallise or unmix. VASP then calculated the cells in r²SCAN+rVV10 at one k-point, without spin. A cell counts as relaxed if no force is over 0.15 eV/Å. A learned potential proposes how the ions follow a strain or a field, and directions in which it slides are pinned. That can leave one cell's modulus a fifth too high. The moduli are Voigt's averages, an upper bound. Neighbours are counted within 1.32 times the cation's usual distance to its three nearest anions, and their means are over the cations. The mean bond length averages each kind of bond's median. The formation energy is from the elements' crystals and molecules, whose runs had their own cutoff and k-meshes, with no correction. The electrons' responses are plain r²SCAN's. The spectrum is of independent electrons on a finer mesh, with the empty bands raised by HSE06's shift. Tauc's line is fitted where α is 30,000 to 200,000 per cm, and no gap is given where it ends well below the cells' lowest transitions. The index is at 633 nm, from ε∞ in a finite field, with that spectrum's dispersion.", "check_against_measurements": {"summary": "Against measurements on dense films and bulk glasses of oxides and oxynitrides, this method's mean error, and its root-mean-square error in a change, were: density 1% low and 5% (45 cases); Young's modulus 18% low and 21% (29 cases); index 1% high and 3% (34 cases); dielectric constant κ 3% low and 37% (76 cases); Tauc gap 13% low and 23% (31 cases, and 1 with no value). Over amorphous materials of all sorts, they were 1% high and 2% for 50 bond lengths, and 1% high and 13% for 53 coordination numbers. No formation energy or thermal conductivity was compared.", "properties": {"density": {"bar": "met", "least_change_taken_as_resolved": "12%"}, "Young's modulus": {"bar": "missed, with an error in a change of 21% (23% among films), against a bar of 11% and 64% for predicting no change", "least_change_taken_as_resolved": "26%"}, "refractive index": {"bar": "missed, with an error in a change of 4.1% among films, against a bar of 3.5% and 19% for predicting no change", "least_change_taken_as_resolved": "7%"}, "dielectric constant κ": {"bar": "missed, with an error in a change of 37% (45% among films), against a bar of 15% and 90% for predicting no change", "least_change_taken_as_resolved": "57%"}, "Tauc gap": {"bar": "missed, with an error in a change of 23%, against a bar of 9% and 39% for predicting no change", "least_change_taken_as_resolved": "26%"}, "mean bond length": {"bar": "missed, with an error in a change of 2.7% among films, against a bar of 2% and 22% for predicting no change", "least_change_taken_as_resolved": "4%"}, "mean coordination number": {"bar": "missed, with an error in a change of 13% (15% among films), against a bar of 10% and 69% for predicting no change", "least_change_taken_as_resolved": "17%"}}}, "atoms_in_the_cell": {"Hf": 25, "O": 68, "Si": 9}, "density_g_per_cm3": 7.379, "youngs_modulus_gpa": 113.642, "mean_coordination": 5.618, "mean_bond_length_angstrom": 2.009, "formation_energy_ev_per_atom": -3.487, "bulk_modulus_gpa": 97.835, "shear_modulus_gpa": 43.494, "failures": [], "structure_from_the_learned_potential": {"cubic_cell_side_angstrom": 10.965, "positions_angstrom": {"Hf": [[0.407, 3.193, 9.465], [2.164, 6.264, 9.675], [4.693, 1.031, 9.532], [10.454, 4.681, 6.952], [0.144, 7.707, 7.618], [2.368, 2.638, 1.603], [9.39, 10.916, 3.325], [6.047, 9.208, 4.467], [10.958, 5.168, 1.074], [8.531, 6.973, 5.82], [0.926, 5.401, 4.132], [8.672, 7.038, 2.201], [7.768, 2.268, 8.89], [2.746, 4.03, 7.322], [1.545, 10.014, 5.431], [8.913, 3.647, 4.066], [8.221, 2.2, 1.087], [5.112, 6.663, 0.662], [6.106, 6.049, 3.949], [7.468, 10.068, 9.776], [3.269, 6.949, 5.862], [5.611, 6.718, 8.377], [8.478, 5.414, 9.764], [4.955, 3.083, 4.106], [7.385, 1.158, 5.563]], "O": [[4.052, 10.457, 8.451], [6.57, 6.795, 2.07], [5.27, 1.333, 5.476], [0.751, 3.335, 0.486], [3.865, 7.723, 1.85], [9.378, 6.395, 7.999], [8.117, 5.592, 3.846], [3.861, 2.12, 7.855], [0.17, 9.985, 7.143], [0.896, 3.21, 7.407], [1.081, 5.822, 7.805], [8.698, 5.651, 0.792], [10.673, 3.958, 5.024], [4.273, 8.101, 7.287], [1.348, 8.581, 2.076], [5.567, 9.877, 2.686], [1.71, 8.133, 6.282], [9.313, 3.486, 2.173], [5.868, 2.761, 9.77], [4.77, 4.762, 0.42], [1.111, 7.895, 9.262], [3.724, 2.164, 2.938], [3.875, 2.332, 0.15], [6.161, 8.833, 8.714], [6.776, 6.887, 6.685], [10.271, 7.397, 0.716], [6.461, 0.565, 8.634], [9.991, 0.976, 1.6], [2.333, 6.877, 3.852], [4.077, 6.977, 9.874], [1.601, 0.876, 1.28], [7.543, 7.892, 4.205], [9.132, 1.623, 4.515], [9.469, 3.4, 8.308], [6.706, 6.571, 10.134], [7.538, 0.487, 2.04], [2.277, 5.188, 5.66], [8.694, 0.5, 7.059], [0.011, 9.945, 0.297], [0.108, 10.562, 4.26], [9.647, 9.001, 2.454], [5.834, 4.637, 5.6], [9.118, 9.557, 8.83], [3.464, 2.979, 5.606], [7.306, 9.232, 0.652], [4.895, 7.475, 4.692], [8.439, 4.711, 6.125], [8.287, 0.941, 10.345], [8.179, 3.504, 10.456], [1.697, 6.015, 0.559], [4.816, 4.835, 3.2], [6.828, 4.866, 8.269], [1.437, 4.18, 2.69], [7.072, 2.71, 6.968], [2.912, 9.302, 4.045], [10.557, 6.449, 5.716], [10.533, 5.025, 10.004], [2.308, 4.142, 9.343], [7.688, 10.463, 4.469], [5.78, 9.975, 6.309], [2.783, 0.41, 6.062], [5.604, 0.013, 0.146], [9.155, 8.754, 6.426], [3.987, 5.667, 7.501], [6.304, 2.831, 1.423], [0.127, 1.286, 10.011], [10.427, 6.088, 2.901], [7.007, 2.759, 4.2]], "Si": [[6.959, 4.334, 6.729], [5.266, 3.255, 0.274], [2.689, 8.161, 2.876], [5.048, 9.472, 7.666], [10.899, 8.727, 1.34], [6.435, 10.397, 1.446], [0.213, 0.573, 0.498], [9.512, 10.088, 7.332], [3.866, 1.545, 6.299]]}}, "structure_relaxed_by_dft": {"cubic_cell_side_angstrom": 10.931, "positions_angstrom": {"Hf": [[0.397, 3.177, 9.416], [2.147, 6.228, 9.653], [4.667, 1.021, 9.509], [10.434, 4.673, 6.919], [0.14, 7.701, 7.618], [2.354, 2.633, 1.583], [9.36, 10.878, 3.327], [6.007, 9.21, 4.484], [10.896, 5.129, 1.076], [8.512, 6.971, 5.786], [0.927, 5.408, 4.103], [8.623, 7.033, 2.179], [7.773, 2.209, 8.851], [2.756, 4.008, 7.286], [1.545, 9.992, 5.438], [8.906, 3.668, 4.043], [8.202, 2.185, 1.083], [5.1, 6.641, 0.661], [6.084, 6.053, 3.963], [7.424, 10.006, 9.776], [3.247, 6.929, 5.844], [5.589, 6.688, 8.353], [8.46, 5.383, 9.724], [4.96, 3.082, 4.041], [7.389, 1.193, 5.542]], "O": [[3.998, 10.4, 8.481], [6.548, 6.741, 2.064], [5.284, 1.326, 5.411], [0.733, 3.304, 0.469], [3.865, 7.727, 1.839], [9.343, 6.391, 7.967], [8.103, 5.607, 3.849], [3.905, 2.119, 7.81], [0.175, 9.974, 7.145], [0.897, 3.203, 7.37], [1.084, 5.816, 7.784], [8.667, 5.619, 0.784], [10.655, 3.958, 5.0], [4.231, 8.061, 7.278], [1.341, 8.558, 2.061], [5.518, 9.867, 2.703], [1.685, 8.11, 6.259], [9.311, 3.49, 2.15], [5.886, 2.734, 9.744], [4.747, 4.735, 0.412], [1.105, 7.879, 9.26], [3.704, 2.144, 2.914], [3.869, 2.31, 0.137], [6.125, 8.782, 8.696], [6.739, 6.842, 6.619], [10.223, 7.365, 0.698], [6.434, 0.531, 8.612], [9.968, 0.972, 1.606], [2.339, 6.868, 3.836], [4.062, 6.939, 9.84], [1.611, 0.864, 1.235], [7.494, 7.889, 4.179], [9.126, 1.636, 4.502], [9.433, 3.413, 8.274], [6.687, 6.552, 10.114], [7.522, 0.472, 2.048], [2.252, 5.165, 5.643], [8.685, 0.559, 7.099], [10.923, 9.908, 0.277], [0.107, 10.512, 4.258], [9.616, 8.973, 2.449], [5.82, 4.604, 5.564], [9.079, 9.51, 8.813], [3.475, 2.977, 5.557], [7.273, 9.158, 0.697], [4.868, 7.474, 4.687], [8.42, 4.689, 6.101], [8.254, 0.899, 10.337], [8.2, 3.457, 10.418], [1.69, 5.974, 0.572], [4.781, 4.848, 3.184], [6.81, 4.865, 8.246], [1.415, 4.158, 2.677], [7.032, 2.702, 6.964], [2.9, 9.292, 4.044], [10.524, 6.444, 5.692], [10.513, 5.016, 9.959], [2.307, 4.113, 9.31], [7.666, 10.443, 4.485], [5.72, 9.954, 6.324], [2.807, 0.409, 6.052], [5.611, 10.924, 0.142], [9.109, 8.771, 6.398], [3.993, 5.629, 7.462], [6.283, 2.815, 1.436], [0.089, 1.275, 9.956], [10.381, 6.079, 2.888], [7.016, 2.77, 4.157]], "Si": [[6.937, 4.326, 6.707], [5.258, 3.234, 0.266], [2.687, 8.159, 2.862], [4.993, 9.436, 7.673], [10.86, 8.693, 1.323], [6.404, 10.354, 1.466], [0.205, 0.565, 0.481], [9.482, 10.084, 7.333], [3.892, 1.547, 6.251]]}}, "run_times": ["melt and quench on the learned potential PET-MAD-S 1.6, 6 runs (99 to 102 atoms): 3,770 to 7,107 s each on 4 vCPUs (AMD EPYC, Intel Xeon).", "r²SCAN+rVV10 relaxation in VASP, 6 runs (99 to 102 atoms): 357 to 834 s each on 16 vCPUs (AMD EPYC, Intel Xeon).", "r²SCAN response to a field in VASP, 4 runs (99 to 102 atoms): 1,188 to 1,568 s each on 16 vCPUs (AMD EPYC, Intel Xeon).", "r²SCAN+rVV10 force constants in VASP, 4 runs (99 to 102 atoms): 499 to 598 s each on 16 vCPUs (AMD EPYC, Intel Xeon).", "r²SCAN+rVV10 elastic constants in VASP, 6 runs (99 to 102 atoms): 722 to 1,341 s each on 16 vCPUs (AMD EPYC, Intel Xeon).", "HSE06 levels in VASP, 4 runs (99 to 102 atoms): 224 to 333 s each on 16 vCPUs (AMD EPYC, Intel Xeon).", "r²SCAN optical spectrum in VASP, 4 runs (99 to 102 atoms): 424 to 1,072 s each on 16 vCPUs (AMD EPYC, Intel Xeon)."]}